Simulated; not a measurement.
{"formula": "As2SeS2", "space_group": "P2_1/c", "property": "point defect", "of": {"defect": "Se on S's site", "site": ["S", "4e", 0.0602, 0.7044, 0.5987]}, "method": {"name": "HSE06 supercell at one k-point, with the atoms held where r²SCAN+rVV10 left them after a search in PBEsol, and corrected for its size", "program": "VASP 6.6.1, with our DFT code for the band gap and the permittivities, and pydefect 0.10.1 for the correction", "known_error": "This sort of defect wasn't checked systematically, but donors' levels deeper than 0.1 eV were 0.3 eV from measured ones on average, and anion vacancies' 0.5 eV."}, "notes": ["Charges from +2 to −2 were calculated, in a supercell of 60 atoms whose images lie 9.5 Å apart. There, at one mean-value k-point, away from Γ, VASP relaxed 16 defect structures with PBEsol, and then, with r²SCAN+rVV10, the best at each charge that the defect held. A relaxation stops, often at its first step in the second functional, once it is predicted to gain under 4 meV more in the first or 8 meV in the second, and that gain is counted. One that runs out of steps may have up to 50 meV left. The size correction (after Kumagai and Oba) uses a static permittivity of 7.8 to 15.4 by axis. Of two sites it is on the one that is lowest at a charge of 0, by 0.02 eV in PBEsol. Its other charges were started only there, and on another site its levels may differ.", "VASP then ran HSE06 on one of the defect's structures and on the perfect cell, with the atoms held. Those are the states that were stable in r²SCAN or might become so, and the hybrid hasn't tested any other charge. The valence-band top is the perfect cell's highest level, moved by r²SCAN's step from its k-point to the true top, and the gap of 1.8 eV is HSE06's by our DFT code.", "An electron that might trap itself beside it wasn't sought. Only the nearest neighbours are listed, so longer bonds may be left out.", "The remaining notes are on the crystal's structure and ground state.", "The gap in r²SCAN+rVV10 is typically 20 to 30% too narrow, by our tests."], "caution": "The crystal's structure or ground state is in some doubt; see the notes after the results.", "structure": {"cell": {"a": 4.483, "b": 9.458, "c": 11.921, "beta": 107.48}, "sites": [["As", "4e", 0.053, 0.1288, 0.2785], ["As", "4e", 0.2881, 0.673, 0.9833], ["Se", "4e", 0.1802, 0.0825, 0.6633], ["S", "4e", 0.0602, 0.7044, 0.5987], ["S", "4e", 0.3688, 0.6313, 0.3831]], "relaxed_in": "r²SCAN+rVV10", "starting_structure": "a calculated one from the Alexandria database"}, "values": {"host_band_gap_eV": 1.79, "stable_charges": [0], "transition_levels": []}, "ground_state": {"method": "r²SCAN+rVV10", "program": "our DFT code", "energy_above_hull_meV_per_atom": 20, "magnetic_order": "none"}, "notes_on_the_results": {"notes": ["The defect is neutral at every Fermi level, with no level found in the gap. No positive state was found to be stable in the gap. No negative state was found to be stable in the gap.", "Counting from the valence-band top, the study from r²SCAN+rVV10's energies, in the same gap, has no level in the gap.", "At a charge of 0, it has 2 As at 2.40 to 2.45 Å, where S had 2 As at 2.26 to 2.31 Å.", "The remaining notes are on the crystal's structure and ground state.", "The crystal lies 20 meV per atom above another structure of this formula, one from our own calculations in space group P2_1/c too but with its atoms arranged differently."]}, "run_times": {"this_property": ["Our DFT code, r²SCAN single point, 2 runs (20 atoms): 12 s (20 k-points) and 32 s (84 k-points) on 4 vCPUs (Intel Xeon 6975P-C).", "Our DFT code, r²SCAN single point with band energies, 2 runs (20 atoms, 20 k-points): 24 s (bands at 19 k-points) and 32 s (bands at 63 k-points) on 4 vCPUs.", "Our DFT code, r²SCAN single point with band energies (20 atoms, 48 k-points, bands at 4 k-points): 7 s on 16 vCPUs (AMD EPYC).", "Our DFT code, HSE06 single point with band energies (20 atoms, 45 k-points, bands at 2 k-points): 4.6 min on 32 vCPUs (AMD EPYC).", "Our DFT code, r²SCAN DFPT Γ-point phonons, permittivity and Born charges with their ground state (20 atoms, 48 k-points, further k-points of its own for the field's response): 8 s on one H100 GPU.", "pydefect, finite-size charge corrections, 12 runs: 2 to 3 s each on 4 vCPUs, summing to 27 s.", "Its runs, timed or not, include those on the perfect crystal, and the semilocal search for the defect's structures."]}}